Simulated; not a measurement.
{"material": "amorphous AlNbO₄ on InAs", "family": "amorphous insulators on silicon, germanium and other cubic channels", "design": {"channel": "InAs", "host": "Al", "guest": "Nb", "share": 0.5, "nitrogen": 0}, "what": "one cell of amorphous AlNbO₄", "formula": "Al18Nb18O72", "method": "Quenched from the melt with the learned potential PET-MAD, which also gave the vibrations, and relaxed with its cell in r²SCAN (our DFT code). The gap with vibrations is from one snapshot, so its difference from the gap at rest is noisy. A gap is at Γ. It passes over one filled level for every 20 anions, and up to as many empty ones that are spread over fewer than ten atoms. The number of empty levels that are passed over is 1 in r²SCAN, 1 in HSE06, and in dielectric-dependent PBE0 1 at rest and 4 in the snapshot. So those four gaps may not all end on the same level. With 1 empty level passed over in each, and the same filled ones, the gaps would be 3.88, 4.97, 6.37 and 5.99 eV. Our DFT code is version 0.2.0, and VASP is version 6.6.1, in our patched build r10. PET-MAD gives forces in two ways, as the gradient of its energy and by a quicker direct prediction, which needn't agree with it. This cell was quenched with the gradient, and the glasses in the method's own check against measurements with the direct forces. The optical permittivity is from r²SCAN in VASP.", "check_against_measurements": {"summary": "This method failed its check, against internal photoemission from one group on 12 channels and photoemission from seven groups on silicon. Between channels, a change in the insulator's conduction edge over the channel's valence edge was 0.68 eV off (root mean square), where 0.5 was allowed and predicting no change gives 0.70. A change of insulator was 0.69 eV off for electrons, against 0.64, and 0.87 for holes, against 0.92. Without silica, both were about twice as far off as predicting no change. Against internal photoemission, the conduction edges of insulators other than silica lay 0.5 eV too low on silicon, on average, and 0.5 eV too high on germanium. Barriers for holes were 0.7 eV too high on average, and Al₂O₃'s and HfO₂'s on silicon 0.9 to 2.3 eV too high. Nine of the alloy channels weren't compared, SiGe among them. The channel's gap, which the barrier for electrons subtracts, is unchecked, as are the density, the permittivity and the bonds.", "properties": {}}, "caveats": ["By our own rule, a cell is partly crystallised if its cations' strongest Bragg peak is over half a perfect crystal's. Glassy ones have 0.15 to 0.4 of it, and some lie between.", "The hybrid's gaps of these glasses can miss those of real films by about 2 eV either way. Silica's is 9.9 eV against a measured 8.9 (Afanas'ev and Stesmans, 2000)."], "quench_ps": 13.8, "partly_crystallised": false, "density_g_cm3": 3.321, "optical_permittivity_zz": 3.154, "gap_ev": {"r2scan": 3.884, "hse06": 4.969, "dielectric_dependent_pbe0": 6.373, "dielectric_dependent_pbe0_with_vibrations": 6.173}, "cations": {"Al": {"anions_around": 4.278, "median_bond_angstrom": 1.781}, "Nb": {"anions_around": 4.778, "median_bond_angstrom": 1.877}}, "largest_force_left_ev_angstrom": 0.015, "structure_from_learned_potential": {"lattice_angstrom": [[11.841, 0.0, 0.0], [0.0, 11.841, 0.0], [0.0, 0.0, 11.841]], "sites_fractional": [["Nb", 0.3864, 0.0743, 0.6971], ["Al", 0.6253, 0.1166, 0.5228], ["Nb", 0.3452, 0.537, 0.9376], ["O", 0.0751, 0.5591, 0.1158], ["Al", 0.0722, 0.4564, 0.0047], ["O", 0.6432, 0.8734, 0.523], ["Al", 0.562, 0.875, 0.397], ["O", 0.2834, 0.0001, 0.6101], ["O", 0.6928, 0.6003, 0.9609], ["O", 0.0353, 0.008, 0.1761], ["O", 0.2532, 0.8525, 0.9306], ["Nb", 0.3007, 0.2684, 0.034], ["O", 0.1808, 0.5911, 0.6012], ["O", 0.3381, 0.5825, 0.4124], ["O", 0.1234, 0.8251, 0.7424], ["O", 0.9227, 0.4501, 0.5789], ["O", 0.428, 0.3238, 0.3603], ["O", 0.8091, 0.8437, 0.6774], ["Al", 0.4032, 0.7185, 0.4706], ["Nb", 0.2978, 0.2143, 0.3291], ["Al", 0.1107, 0.8501, 0.8856], ["Al", 0.0979, 0.3191, 0.3882], ["O", 0.338, 0.0897, 0.4096], ["O", 0.1046, 0.4021, 0.7286], ["Nb", 0.0151, 0.1111, 0.8338], ["O", 0.2685, 0.9702, 0.1323], ["O", 0.389, 0.6008, 0.8047], ["Al", 0.3082, 0.5373, 0.5543], ["Nb", 0.9006, 0.0706, 0.2336], ["O", 0.2341, 0.3763, 0.3631], ["O", 0.1903, 0.7494, 0.1729], ["O", 0.6153, 0.7013, 0.1646], ["O", 0.0309, 0.7822, 0.4992], ["O", 0.5227, 0.49, 0.2957], ["O", 0.1597, 0.3269, 0.0284], ["Nb", 0.7138, 0.9997, 0.9879], ["O", 0.96, 0.2464, 0.9029], ["Nb", 0.8694, 0.4888, 0.4352], ["O", 0.7314, 0.3425, 0.9626], ["Nb", 0.8619, 0.2712, 0.0274], ["Nb", 0.5977, 0.3336, 0.3488], ["O", 0.0035, 0.8034, 0.2538], ["O", 0.616, 0.2583, 0.4838], ["O", 0.8844, 0.0553, 0.386], ["O", 0.8693, 0.2168, 0.185], ["Nb", 0.3459, 0.9612, 0.9794], ["Nb", 0.1977, 0.3006, 0.6575], ["O", 0.9859, 0.5014, 0.8896], ["O", 0.9271, 0.6138, 0.3582], ["O", 0.8562, 0.6701, 0.1154], ["O", 0.5542, 0.9178, 0.25], ["Nb", 0.1543, 0.9036, 0.2192], ["O", 0.5523, 0.7146, 0.4043], ["O", 0.8204, 0.8334, 0.4245], ["O", 0.603, 0.0668, 0.0753], ["O", 0.6172, 0.2121, 0.2532], ["O", 0.4174, 0.7206, 0.2349], ["O", 0.9721, 0.3867, 0.368], ["O", 0.3476, 0.2164, 0.1768], ["O", 0.2652, 0.7862, 0.5294], ["O", 0.5711, 0.4807, 0.7832], ["Al", 0.3046, 0.6519, 0.1644], ["O", 0.9953, 0.6488, 0.6982], ["O", 0.8061, 0.4888, 0.7625], ["Al", 0.6265, 0.055, 0.2313], ["Nb", 0.6993, 0.4757, 0.87], ["Al", 0.7761, 0.9704, 0.456], ["O", 0.1233, 0.2673, 0.5274], ["O", 0.7327, 0.4238, 0.369], ["O", 0.6435, 0.034, 0.3927], ["O", 0.3111, 0.5079, 0.1863], ["O", 0.3341, 0.2179, 0.7203], ["O", 0.9481, 0.386, 0.0698], ["Al", 0.3588, 0.4628, 0.3184], ["Nb", 0.9728, 0.5052, 0.7332], ["Al", 0.5064, 0.6017, 0.7144], ["O", 0.909, 0.0516, 0.7425], ["O", 0.428, 0.6227, 0.5915], ["O", 0.8434, 0.0926, 0.9993], ["O", 0.7802, 0.6182, 0.5242], ["O", 0.3085, 0.3991, 0.6006], ["O", 0.0734, 0.9916, 0.9136], ["O", 0.395, 0.3791, 0.9681], ["O", 0.4659, 0.8793, 0.034], ["O", 0.4242, 0.8726, 0.4455], ["O", 0.7233, 0.845, 0.0147], ["Al", 0.2976, 0.943, 0.4722], ["Al", 0.5089, 0.8123, 0.1564], ["Al", 0.7808, 0.9866, 0.7113], ["Nb", 0.7222, 0.7481, 0.5876], ["O", 0.7672, 0.9996, 0.1961], ["O", 0.7496, 0.0561, 0.5815], ["O", 0.517, 0.0846, 0.615], ["O", 0.6194, 0.6933, 0.6938], ["O", 0.1959, 0.521, 0.9318], ["O", 0.6938, 0.0069, 0.8314], ["Al", 0.7248, 0.7048, 0.0625], ["Al", 0.5412, 0.6346, 0.2804], ["O", 0.0368, 0.7719, 0.9881], ["O", 0.3016, 0.13, 0.9656], ["Al", 0.9403, 0.7594, 0.3851], ["O", 0.1412, 0.1954, 0.312], ["Nb", 0.0089, 0.6966, 0.122], ["Nb", 0.1299, 0.7396, 0.6094], ["O", 0.3707, 0.6571, 0.03], ["O", 0.4137, 0.9968, 0.8334], ["O", 0.1265, 0.1664, 0.7445], ["O", 0.1935, 0.927, 0.3632]]}, "structure_after_r2scan": {"lattice_angstrom": [[11.994, 0.306, 0.23], [0.306, 11.377, 0.196], [0.23, 0.196, 12.143]], "sites_fractional": [["Nb", 0.3771, 0.0559, 0.692], ["Al", 0.6128, 0.1083, 0.5215], ["Nb", 0.3498, 0.5437, 0.9159], ["O", 0.0731, 0.5501, 0.1193], ["Al", 0.0724, 0.4682, 0.9955], ["O", 0.624, 0.845, 0.5327], ["Al", 0.568, 0.8714, 0.3978], ["O", 0.2744, 0.0075, 0.5984], ["O", 0.7054, 0.6157, 0.9669], ["O", 0.0388, 0.0116, 0.1763], ["O", 0.2451, 0.8359, 0.9443], ["Nb", 0.2918, 0.2633, 0.0237], ["O", 0.1991, 0.5898, 0.6186], ["O", 0.3462, 0.5784, 0.4225], ["O", 0.1208, 0.8136, 0.7531], ["O", 0.9168, 0.4315, 0.5894], ["O", 0.4227, 0.3292, 0.3485], ["O", 0.8013, 0.8431, 0.6888], ["Al", 0.4137, 0.714, 0.4708], ["Nb", 0.3028, 0.2158, 0.3183], ["Al", 0.1085, 0.8419, 0.8932], ["Al", 0.0951, 0.3045, 0.3952], ["O", 0.3472, 0.0871, 0.3994], ["O", 0.1036, 0.4009, 0.719], ["Nb", 0.9995, 0.1125, 0.8305], ["O", 0.2694, 0.9645, 0.1298], ["O", 0.367, 0.6404, 0.7913], ["Al", 0.3233, 0.5293, 0.5637], ["Nb", 0.9037, 0.0804, 0.2308], ["O", 0.2219, 0.3742, 0.3676], ["O", 0.1925, 0.7446, 0.1679], ["O", 0.6228, 0.7155, 0.161], ["O", 0.047, 0.7861, 0.5014], ["O", 0.552, 0.4858, 0.2762], ["O", 0.1495, 0.3253, 0.0184], ["Nb", 0.7213, 0.013, 0.977], ["O", 0.9504, 0.2666, 0.8835], ["Nb", 0.8656, 0.478, 0.4509], ["O", 0.719, 0.3584, 0.9618], ["Nb", 0.8581, 0.2886, 0.0128], ["Nb", 0.6009, 0.3376, 0.3485], ["O", 0.0108, 0.8003, 0.2676], ["O", 0.5908, 0.2548, 0.4838], ["O", 0.8875, 0.0761, 0.382], ["O", 0.8702, 0.2264, 0.1649], ["Nb", 0.3394, 0.9487, 0.9734], ["Nb", 0.1945, 0.2885, 0.6526], ["O", 0.9991, 0.5212, 0.8769], ["O", 0.9318, 0.6085, 0.3825], ["O", 0.8597, 0.6737, 0.1344], ["O", 0.5559, 0.9272, 0.2522], ["Nb", 0.1594, 0.9017, 0.2221], ["O", 0.5516, 0.7084, 0.3894], ["O", 0.8304, 0.8388, 0.4451], ["O", 0.6176, 0.0748, 0.0776], ["O", 0.6304, 0.2119, 0.2574], ["O", 0.4215, 0.7251, 0.2201], ["O", 0.9657, 0.3697, 0.3784], ["O", 0.3429, 0.2178, 0.1639], ["O", 0.2731, 0.7867, 0.5348], ["O", 0.5382, 0.501, 0.8225], ["Al", 0.3167, 0.6529, 0.1532], ["O", 0.9899, 0.6454, 0.674], ["O", 0.7987, 0.4957, 0.7713], ["Al", 0.6366, 0.0564, 0.2289], ["Nb", 0.6859, 0.4982, 0.8744], ["Al", 0.7911, 0.9851, 0.4533], ["O", 0.1238, 0.2509, 0.5298], ["O", 0.7341, 0.4101, 0.3899], ["O", 0.6496, 0.0203, 0.3983], ["O", 0.312, 0.5112, 0.1984], ["O", 0.326, 0.2034, 0.7286], ["O", 0.9348, 0.4094, 0.0463], ["Al", 0.3354, 0.4634, 0.3293], ["Nb", 0.9658, 0.5039, 0.7313], ["Al", 0.4966, 0.6175, 0.7223], ["O", 0.9015, 0.0553, 0.738], ["O", 0.444, 0.6118, 0.5903], ["O", 0.8491, 0.1024, 0.9806], ["O", 0.7703, 0.6089, 0.5356], ["O", 0.3097, 0.3819, 0.593], ["O", 0.0642, 0.9903, 0.9122], ["O", 0.381, 0.3711, 0.9509], ["O", 0.4714, 0.8875, 0.0308], ["O", 0.4285, 0.8718, 0.4439], ["O", 0.7465, 0.8552, 0.0084], ["Al", 0.2986, 0.9431, 0.4668], ["Al", 0.512, 0.829, 0.1567], ["Al", 0.7763, 0.9931, 0.7102], ["Nb", 0.7205, 0.7439, 0.6055], ["O", 0.78, 0.0002, 0.203], ["O", 0.7425, 0.0558, 0.5781], ["O", 0.5103, 0.0635, 0.614], ["O", 0.622, 0.6853, 0.7186], ["O", 0.2023, 0.5344, 0.937], ["O", 0.6883, 0.0252, 0.8279], ["Al", 0.7383, 0.7139, 0.0682], ["Al", 0.5462, 0.6358, 0.2668], ["O", 0.0313, 0.7702, 0.9997], ["O", 0.3004, 0.1188, 0.9577], ["Al", 0.9513, 0.758, 0.4016], ["O", 0.1498, 0.1885, 0.3113], ["Nb", 0.0108, 0.6964, 0.1355], ["Nb", 0.1379, 0.7409, 0.6158], ["O", 0.3881, 0.6394, 0.0231], ["O", 0.3948, 0.9625, 0.821], ["O", 0.116, 0.1594, 0.7438], ["O", 0.2031, 0.9227, 0.3593]]}, "run_times": ["r²SCAN and HSE06 on the channel's crystal in our DFT code (8 atoms): 52 s on 16 vCPUs (AMD EPYC).", "melt and quench of the insulator on the channel with PET-MAD, 10 runs (262 atoms): 832 to 2,066 s each on 16 vCPUs (AMD EPYC).", "r²SCAN relaxation of the stack in our DFT code, 10 runs (262 atoms): 267 to 650 s each on 16 vCPUs (AMD EPYC, Intel Xeon).", "melt, quench and vibrations of the glass with PET-MAD, on its energy's gradient, 6 runs (108 atoms): 4,153 to 4,322 s each on 4 vCPUs (AMD EPYC).", "r²SCAN relaxation of the glass in our DFT code, 6 runs (108 atoms): 162 to 330 s each on 16 vCPUs (AMD EPYC, Intel Xeon).", "levels of the glass in our DFT code, once with HSE06 and twice with dielectric-dependent PBE0, 6 runs (108 atoms): 221 to 320 s each on 16 vCPUs (AMD EPYC, Intel Xeon)."]}